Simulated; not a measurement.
{"formula": "HoCo3Cu2", "space_group": "P6/mmm", "property": "surface energy and work function", "of": {"face": "(1 0 -1 1)", "termination": "half a plane of Co, with Cu at 0.49 Å beneath it as cut"}, "method": {"name": "r²SCAN on a slab", "program": "our DFT code", "known_error": "In our r²SCAN tests on four faces of Fe and Ni, work functions were 0.25 to 1.0 eV too low, and Fe's mean surface energy matched measurement; other magnets' are untested."}, "notes": ["The slab was started in the crystal's magnetic order, and no other was tried at the face.", "The surface stress is rough: in our test on one face of a metal, it went from 0.8 to 1.9 N/m with the mesh and the thickness.", "The moments are sizes, for each element's outermost atoms, however deep those lie. Each is within a sphere whose radius is about 0.4 of its atom's shortest bond, so a change in that bond at the face changes the value by that alone.", "The cut leaves half of one plane on each side, and a face that ends in a whole plane can have very different values.", "The slab is bare and stoichiometric. A learned potential (PET-OMat) chose its cut and starting positions, from which r²SCAN relaxed it. A reconstruction may have been missed, and no other thickness was tried.", "The remaining notes are on the crystal's structure and ground state.", "Ho is calculated as trivalent, with its 4f electrons held in the core, so their moment and levels are left out. Its PAW file is pslibrary's, regenerated with an added f projector that was set by agreement with VASP.", "r²SCAN puts the magnetic metals Cr, Fe and Co too low in energy beside many of their compounds, so one that has been made can seem unstable, most of all where that element is among its competing phases.", "r²SCAN can give a metal moments that are too large, or that the real one lacks, and can choose the wrong order."], "values": {"surface_energy_J_per_m2": 2.02, "work_function_eV": 4.18, "tensile_surface_stress_averaged_over_directions_N_per_m": 0.6, "outer_atoms_move_out_from_slab_middle_A": {"Co": -0.13}, "moment_within_spheres_of_topmost_atoms_μB": {"Co": 1.96}, "their_moment_within_spheres_in_the_crystal_μB": {"Co": 1.73}}, "structure": {"cell": {"a": 4.844, "c": 4.105}, "sites": [["Ho", "1a", 0, 0, 0], ["Co", "3g", 0.5, 0, 0.5], ["Cu", "2c", "1/3", "2/3", 0]], "relaxed_in": "r²SCAN", "starting_structure": "a calculated one from the Materials Project", "slab": {"atoms": 48, "thickness_A": 11.7, "surface_cell": {"a": 4.84, "b": 11.74, "gamma": 90.0}}}, "ground_state": {"method": "r²SCAN", "program": "our DFT code", "energy_above_hull_meV_per_atom": 46, "magnetic_order_without_4f_moments": "antiferromagnetic"}, "notes_on_the_results": {"notes": ["The cut breaks 21.1 Co–Cu (2.48 Å), 21.1 Ho–Co (3.17 Å), 7.0 Co–Co (2.42 Å), 7.0 Cu–Cu (2.80 Å) and 7.0 Ho–Cu (2.80 Å) bonds per nm², for the two new faces together.", "Another cut of this face gives 1.97 J/m², as the mean of its two sides.", "Another cut of this face gives 2.0 J/m², as the mean of its two sides."]}, "run_times": {"this_property": ["The learned potential PET-OMat, first guess at the structure, which DFT may not use (12 atoms): 11 s on 4 vCPUs (AMD EPYC).", "The learned potential PET-OMat, screening and relaxations of candidate slabs, 3 runs (at most 96 atoms): from 39 s (1 face) to 4.5 min (12 faces) on 16 vCPUs, summing to 7.2 min.", "Our DFT code, r²SCAN relaxation in a fixed cell, 5 runs (spin-polarised, cell with vacuum): from 41 s (24 atoms, 64 k-points, 4 steps) to 9.0 min (48 atoms, 32 k-points, 5 steps) on 16 vCPUs (AMD EPYC), summing to 27 min.", "Our DFT code, r²SCAN single point, 8 runs (spin-polarised): from 30 s (12 atoms, 1,152 k-points) to 8.6 min (48 atoms, 60 k-points, cell with vacuum) on 16 vCPUs (AMD EPYC), summing to 32 min.", "Together these used 17 vCPU-hours.", "These runs were for 5 cuts of its faces together."]}}